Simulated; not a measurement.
{"formula": "SrCu5Ge2", "space_group": "Immm", "property": "relaxed structure and formation energy", "method": {"name": "r²SCAN", "program": "dft", "known_error": "On alloys and other crystals with few anions or none in our tests, it missed measured formation enthalpies by 0.05 eV per atom and volumes by 1.5% on average. Its competing phases and elements may have used any of our builds. Put on one zero, their energies agreed within 0.13 meV per atom in nine of ten, but about one magnetic run in fifty ended in another state."}, "notes": ["A learned potential took the relaxation's first steps, and DFT finished it. No distortion of lower symmetry was looked for, except any that an order of spins or orbitals brings, so the crystal may be unstable against one.", "The hull is built from a list of measured and predicted phases of these elements, in the same method. Most of those were relaxed by a learned potential and then loosely by DFT, which in a few left the potential's cell as it was.", "In our tests the cohesive energies of 22 transition metals missed by 0.4 eV per atom on average, and a compound carries its elements' errors in proportion.", "The states at the Fermi level are averaged over about 0.1 eV.", "A label such as Cu1 counts that element's sites, in the structure's order.", "The formation energy is relative to fcc Sr (ferromagnetic in r²SCAN, unlike the real metal; the moments lower that metal by about 8 meV per Sr atom), fcc Cu and diamond Ge.", "Our list of phases has no other structure of this formula, so none was compared."], "values": {"formation_energy_eV_per_atom": -0.143, "energy_above_hull_meV_per_atom": 109, "cohesive_energy_eV_per_atom": 3.77, "band_gap_eV": 0.0, "states_at_fermi_level_per_eV_per_atom": 0.36, "unenhanced_sommerfeld_coefficient_mJ_per_K2_per_mol_of_atoms": 0.86, "density_g_per_cm3": 7.08, "volume_Å3_per_atom": 16.13, "magnetic_order": "none", "dimensions_of_bonding": 3, "is_polar": false, "nearest_neighbours_Å": {"Cu–Ge": 2.34, "Cu–Cu": 2.39, "Sr–Ge": 3.12}, "neighbours": {"Sr": "4 Ge at 3.12 Å and 14 Cu (8 at 3.26, 2 at 3.38 and 4 at 3.59 Å)", "Cu1": "2 Ge at 2.34 Å (180° apart), 8 Cu at 2.70 Å and 2 Sr at 3.38 Å", "Cu2": "6 Cu (4 at 2.39 to 2.70 and 2 at 3.05 Å), 3 Ge (1 at 2.42 and 2 at 2.56 Å) and 3 Sr (2 at 3.26 and 1 at 3.59 Å) [1 more Cu at 3.58 Å]", "Ge": "7 Cu (1 at 2.34, 2 at 2.42 and 4 at 2.56 Å) and 2 Sr at 3.12 Å"}, "shortest_distances_of_other_pairs_Å": {"Ge–Ge": 3.94}, "lowest_mixture_of_other_formulas": [{"formula": "SrCu2Ge2", "space_group": "I4/mmm", "share_of_atoms": 0.625, "formation_energy_eV_per_atom": -0.403, "structure_is_from": "the Materials Project"}, {"formula": "Cu", "share_of_atoms": 0.375}], "energy_above_that_mixture_meV_per_atom": 109}, "structure": {"cell": {"a": 4.046, "b": 6.761, "c": 9.437}, "sites": [["Sr", "2a", 0, 0, 0], ["Cu", "2d", 0.5, 0, 0.5], ["Cu", "8l", 0, 0.1769, 0.3592], ["Ge", "4j", 0.5, 0, 0.2518]], "relaxed_in": "r²SCAN", "before_relaxation": {"source": "a calculated one from the Alexandria database", "space_group": "Immm", "cell": {"a": 4.07, "b": 6.838, "c": 9.561}, "sites": [["Sr", "2a", 0, 0, 0], ["Cu", "2d", 0.5, 0, 0.5], ["Cu", "8l", 0, 0.1778, 0.3603], ["Ge", "4j", 0.5, 0, 0.2518]]}}, "notes_on_the_results": {"notes": ["No lower state came from starting with parallel spins."]}, "run_times": {"relaxation_and_ground_state": ["The learned potential PET-MAD, first guess at the structure, which DFT may not use (8 atoms): 11 s on 4 vCPUs (Intel Xeon).", "r²SCAN single point, 5 runs (8 atoms): from 8 s (72 k-points, spin-polarised) to 21 s (720 k-points) on 4 vCPUs (AMD EPYC), summing to 67 s.", "r²SCAN relaxation (8 atoms, 288 k-points, 6 steps): 9 s on 16 vCPUs (AMD EPYC).", "r²SCAN single point with band energies (8 atoms, 360 k-points, bands at 286 k-points): 12 s on 16 vCPUs (AMD EPYC).", "Together these used 11 vCPU-minutes."]}}